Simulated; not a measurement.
{"formula": "Cr3NiRh12", "space_group": "P4/mmm", "property": "magnetic ground state among collinear orders", "method": {"name": "r²SCAN", "program": "dft", "known_error": "On metals of V to Ni other than oxides and halides in our tests, it told rightly whether a magnet has a net moment or is an antiferromagnet in 82 of 96, made strong magnets' net moments 14% too large on average, and gave moments to 13 of 22 that have no magnetic order. Its competing phases and elements may have used any of our builds. Put on one zero, their energies agreed within 0.13 meV per atom in nine of ten, but about one magnetic run in fifty ended in another state."}, "notes": ["The moments are spins alone, and a site's is that within a sphere whose radius is about 0.4 of its atom's shortest bond.", "A label such as Cr1 counts that element's sites, in the structure's order.", "r²SCAN puts the magnetic metals Cr, Fe and Co too low in energy beside many of their compounds, so one that has been made can seem unstable, most of all where that element is among its competing phases.", "Plain r²SCAN's moments in the antiferromagnetic metals that we tested were about right where the measured ones are large, but 1 to 2 μB too high where those are about 2 μB or less. Plain r²SCAN also gives moments, small or large, to many metals that have no magnetic order."], "caution": "Some of these results are doubtful; see the notes after them.", "values": {"magnetic_order": "antiferromagnetic", "kind_of_order_is_decided_in_this_method": false, "net_moment_μB_per_formula_unit": 0.0, "site_moments_μB": {"Cr1": [2.79, -2.79], "Cr2": [2.72, -2.72], "Ni": [0.95, -0.95]}, "list_of_orders": [{"order": "parallel spins on Cr1 and Cr2 with Ni opposed", "energy_meV_per_magnetic_atom": 0}, {"order": "the ground state's order (spins opposed in all of the Cr1–Cr1 pairs at 3.77 Å, all of the Cr1–Cr2 pairs at 3.81 Å and none of the Cr2–Cr2 pairs at 7.49 Å)", "energy_meV_per_magnetic_atom": 3.7}, {"order": "spins opposed in all of the Cr1–Cr1 pairs at 3.77 Å, all of the Cr1–Cr2 pairs at 3.81 Å and all of the Cr2–Cr2 pairs at 7.49 Å", "energy_meV_per_magnetic_atom": 25}]}, "structure": {"cell": {"a": 3.774, "c": 15.1}, "sites": [["Cr", "1a", 0, 0, 0], ["Cr", "2g", 0, 0, 0.2521], ["Ni", "1b", 0, 0, 0.5], ["Rh", "1c", 0.5, 0.5, 0], ["Rh", "1d", 0.5, 0.5, 0.5], ["Rh", "2h", 0.5, 0.5, 0.2509], ["Rh", "4i", 0, 0.5, 0.1256], ["Rh", "4i", 0, 0.5, 0.3763]], "relaxed_in": "r²SCAN", "starting_structure": "a calculated one from the Alexandria database"}, "ground_state": {"method": "r²SCAN", "program": "dft", "energy_above_hull_meV_per_atom": 7}, "notes_on_the_results": {"notes": ["By their coarse meshes of k-points, the list's energies can be several meV off.", "The magnetic order is undecided, since the lowest states are too close to rank with confidence. One of them has a net moment of 3.4 μB per formula unit, and the values are for another. Spins are parallel out to 3.74 Å, and opposed in all of the Cr1–Cr1 pairs at 3.77 Å and in all of the Cr2–Cr2 pairs at 3.77 Å.", "This is the lowest state found from 16 collinear starts. The list's distances and energies, per Cr or Ni atom, are from rougher runs with fewer k-points, on the structure relaxed from parallel spins. With the full k-points, and relaxed only where that promised a gain, this state lies 3.1 meV per Cr or Ni atom below the state whose large Cr spins are parallel. Relaxing this order promised next to no gain, so its structure is the one to which the parallel start relaxed. The list leaves out further states, from +33 up."]}}